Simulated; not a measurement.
{"formula": "BiMn2O6", "space_group": "P-31m", "property": "band gap and magnetic moments under pressure", "method": {"name": "r²SCAN+U (U = 1.7 eV on Mn), from cells of slightly less and more volume with the shape and atoms relaxed, at 0 K", "program": "dft", "known_error": "In our tests of r²SCAN on nine mostly stiff crystals without moments, the gap's dE/d ln V was on average 1.0 eV from the measured one and its dE/dP 7 meV per GPa, though a soft crystal's error per GPa can be many times that, and those tests say nothing of a magnet's slopes."}, "notes": ["The slopes leave out spin–orbit coupling, which can change them.", "The remaining notes are on the crystal's structure and ground state.", "In our tests on oxides, the gap in r²SCAN with a U missed measured ones by 0.5 eV on average, and was about as often too wide as too narrow.", "r²SCAN+U can choose the wrong magnetic order, or give one to a crystal that really has none."], "caution": "Some of these results are doubtful; see the notes after them.", "structure": {"cell": {"a": 4.956, "c": 9.423}, "sites": [["Bi", "1a", 0, 0, 0], ["Bi", "1b", 0, 0, 0.5], ["Mn", "4h", "1/3", "2/3", 0.2579], ["O", "6k", 0.3538, 0, 0.3701], ["O", "6k", 0.3807, 0, 0.8508]], "relaxed_in": "r²SCAN+U (U = 1.7 eV on Mn)", "starting_structure": "a calculated one from the Alexandria database"}, "values": {"gap_slope_with_pressure_meV_per_GPa": null, "gap_slope_with_log_volume_eV": null, "least_direct_gap_slope_with_log_volume_eV": null, "log_moment_slope_with_log_volume": 0.39, "hydrostatic_bulk_modulus_GPa": 173}, "ground_state": {"method": "r²SCAN+U", "program": "dft", "energy_above_hull_meV_per_atom": 0, "band_gap_eV": 0.46, "band_gap_with_spin_orbit_eV": 0.45, "magnetic_order": "antiferromagnetic"}, "notes_on_the_results": {"notes": ["With 2% less and more volume (steps of 0.02 in ln V), and the shape and atoms relaxed, in the same magnetic order, the pressure changes by +3.63 and −3.30 GPa, which is a bulk modulus of 173 GPa. Each 1% of volume changes a by 0.26% and c by 0.49%.", "The r²SCAN+U gap changes by −24 meV when squeezed and by +6 meV when stretched. Those make no single slope. The squeezed side alone gives a dE/d ln V of 1.20 eV and the stretched side 0.28, and neither counts as a result.", "The least direct gap changes by +22 meV when squeezed and by −31 meV when stretched. Those make no single slope. The squeezed side alone gives a dE/d ln V of −1.08 eV and the stretched side −1.56, and neither counts as a result.", "The integral of the spin density's size, which is 0.73 μB per atom, changes by −0.75% when squeezed and by +0.79% when stretched, so d ln m/d ln V is 0.39.", "The remaining notes are on the crystal's structure and ground state.", "The crystal's relaxation began in space group P-31m with 9 atoms in the primitive cell, and didn't keep that symmetry.", "Against the structure on which the magnetic orders were first compared, the lowest one's relaxation shifts atoms by up to 0.12 Å.", "The ground state's band edges weren't searched for again with spin–orbit coupling, so its gap with that may be too wide."]}, "run_times": {"this_property": ["r²SCAN+U relaxation in a fixed cell, 5 runs (36 atoms, 128 k-points, spin-polarised): from 37 s (2 steps) to 89 s (6 steps) on 16 vCPUs (AMD EPYC), summing to 4.8 min.", "r²SCAN+U single point with band energies, 3 runs (36 atoms, 128 k-points, spin-polarised): from 24 s (bands at 22 k-points) to 29 s (bands at 23 k-points) on 16 vCPUs (AMD EPYC), summing to 80 s.", "Together these used 98 vCPU-minutes."]}}